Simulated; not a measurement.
{"reaction": "Ge(tfac)2 → Ge(tfac) + tfac", "what": "Loss of tfac from bis(trifluoroacetylacetonato)germanium as a radical, in the gas", "ligands": {"tfac": "trifluoroacetylacetonato"}, "about": "Each species is calculated as one uncharged molecule in vacuum, in its lowest form found, whatever its form in a real solid, liquid or vapour. Molecules are chosen to fill series, and some have never been made.", "series": ["Loss of tfac from M(tfac)2 as a radical, in the gas", "Loss of X from GeX2 as a radical, in the gas"], "method": {"program": "The DFT code, in Gaussian basis sets, with all electrons and scalar relativity (X2C).", "structures": "Shapes, conformers and spins were searched with the learned potential OrbMol-v2. The lowest few of each spin were then relaxed in PBE0-D3(BJ), which also gave the harmonic vibrations. That used x2c-TZVPPall on C and H, and the energies' basis on other atoms.", "energies": "Single points on those structures, each with a search for lower electronic states, in x2c-TZVPPall (quadruple zeta from K on) with added diffuse functions, and with no counterpoise correction. Open shells are unrestricted, and so is a singlet where that lowers it. Each species has the spin that is lowest in ωB97M-V, which is the main method. ωB97M(2) is a double hybrid.", "CCSD(T)": "On restricted Hartree–Fock orbitals, in x2c-TZVPPall, plus MP2's change on going to x2c-QZVPPall with added diffuse functions. Hf to Hg instead have cc-pwCVTZ-PP and cc-pwCVQZ-PP, with core potentials. The valence is correlated, with any shells just under it, and the rest is frozen. It isn't extrapolated to a complete basis.", "thermal_terms": "An ideal gas at 1 bar, of rigid rotors with PBE0-D3(BJ)'s unscaled harmonic vibrations. The entropy of modes under about 100 cm⁻¹ is damped by Grimme's formula. Only one conformer counts, so entropies and free energies of floppy molecules are rough. All the methods share these terms, and the spin–orbit shift.", "charges_and_bond_orders": "Intrinsic charges and spin populations come from the DFT code's own form of intrinsic atomic orbitals, and bond orders are Wiberg–Mayer indices in similar orbitals.", "spin_orbit_coupling": "Only degenerate radicals' first-order lowering is counted, from their PBE0 orbitals, or for a free atom from the DFT code's built-in PBE atom."}, "check_against_measurements": "This reaction counts as unchecked, as the check had too few cases like it. On 36 measured main-group bond enthalpies (nearly all to H, halogens or alkyls, and none of them to Ga or In), ωB97M-V is off by a mean of 10 kJ/mol (3.1%), and passes the marks that were set beforehand.", "check_of_the_search": "Of 139 random reactions that were searched again, with 2.5 times the effort and other random starts, 0 of 263 species and 2 of 32 saddles came out over 4 kJ/mol lower. The largest fall in a barrier was 41 kJ/mol (13%). The reaction enthalpies moved by a mean of 0.1 kJ/mol (0.04%). That leaves out 1 whose repeat hadn't ended.", "products_less_reactants": {"enthalpy_at_298_K_kJ_per_mol": {"ωB97M-V": 337.5, "PBE0-D3(BJ)": 318.4, "r²SCAN-D4": 323.1, "ωB97M(2)": 341.6, "CCSD(T)": 329.1}, "agreement": "The 5 values agree on its sign. They span 23 kJ/mol, or 7% of ωB97M-V's.", "its_parts_kJ_per_mol": {"ωB97M-V electronic energy": 350.8, "spin–orbit shift": 0.0, "PBE0-D3(BJ) zero-point energy": -12.3, "heating to 298 K": -1.1}, "PBE0-D3(BJ)_entropy_at_298_K_J_per_mol_K": 210, "ωB97M-V_Gibbs_energy_at_1_bar_kJ_per_mol": {"298 K": 275, "500 K": 229, "700 K": 183}, "D3(BJ)_dispersion's_part_of_PBE0's_value_kJ_per_mol": 19.6}, "the_broken_bond_in_PBE0-D3(BJ)": {"ligand": "tfac", "binds": "by 2 of its 2 possible donor atoms", "distances_Å": {"Ge–O": [1.953, 2.19]}, "sum_of_those_bonds'_orders": 0.9, "ligand's_intrinsic_charge_e": -0.43, "ligand's_Bader_charge_e": -0.71, "electronic_energy_to_part_the_unrelaxed_fragments_kJ_per_mol": 424, "their_relaxation_afterwards_kJ_per_mol": {"the rest": -39, "the ligand": -53}}, "ceilings_on_the_rate": {"method": "A rough ceiling, as no path was searched: the equilibrium constant, times the rate at which the two products would rejoin if every collision of hard spheres 5 Å across did so, and at most kT/h. A barrier to rejoining, a change of spin or the need to line up makes the real rate lower, perhaps by powers of ten. It's the forward rate alone, in the high-pressure limit, so a small molecule at a reactor's pressure can be far slower, and a surface far faster. The rates aren't checked against measurements, and an error of 10 kJ/mol changes one 8-fold at 300 °C. The methods share their entropies, whose error can be tenfold too, and isn't in the spread.", "200 °C": {"log10_of_the_rate_per_s": {"ωB97M-V": -16.3, "PBE0-D3(BJ)": -14.2, "r²SCAN-D4": -14.7, "ωB97M(2)": -16.8, "CCSD(T)": -15.4}, "spread_across_methods_in_powers_of_ten": 2.6, "in_ωB97M-V": {"set_by": "the products' parting", "ΔH_kJ_per_mol": 336, "log10_of_the_prefactor_of_exp(−ΔH/RT)_per_s": 20.7}}, "300 °C": {"log10_of_the_rate_per_s": {"ωB97M-V": -9.8, "PBE0-D3(BJ)": -8.0, "r²SCAN-D4": -8.4, "ωB97M(2)": -10.1, "CCSD(T)": -9.0}, "spread_across_methods_in_powers_of_ten": 2.1, "in_ωB97M-V": {"set_by": "the products' parting", "ΔH_kJ_per_mol": 335, "log10_of_the_prefactor_of_exp(−ΔH/RT)_per_s": 20.8}}, "400 °C": {"log10_of_the_rate_per_s": {"ωB97M-V": -5.1, "PBE0-D3(BJ)": -3.7, "r²SCAN-D4": -4.0, "ωB97M(2)": -5.5, "CCSD(T)": -4.5}, "spread_across_methods_in_powers_of_ten": 1.8, "in_ωB97M-V": {"set_by": "the products' parting", "ΔH_kJ_per_mol": 334, "log10_of_the_prefactor_of_exp(−ΔH/RT)_per_s": 20.8}}}, "species": [{"species": "Ge(tfac)2", "name": "bis(trifluoroacetylacetonato)germanium", "formula": "C10H8F6GeO4", "spin": "singlet", "spins_tried": ["singlet", "triplet"], "starts_relaxed": {"by the learned potential": 38, "by DFT, until clearly higher": 7}, "in_PBE0-D3(BJ)": {"bonds_to_the_centre": [{"ligand": "tfac", "count": 2, "binds": "by 2 of its 2 possible donor atoms", "distances_Å": {"Ge–O": [1.953, 2.19]}, "sum_of_those_bonds'_orders": 0.9, "ligand's_intrinsic_charge_e": -0.43}], "angles_degrees": {"O–Ge–O": [80, 84, 92, 157]}, "centre's_charge_e": {"intrinsic": 0.87, "Bader": 1.43}, "dipole_moment_D": 0.69, "highest_filled_level_eV": -7.4, "orbital_gap_eV": 5.26, "zero_point_energy_kJ_per_mol": 471.2, "entropy_at_298_K_J_per_mol_K": 645, "strongest_harmonic_infrared_bands_[cm⁻¹,km/mol]": [[1186, 471], [1222, 340], [1325, 783], [1592, 420], [1693, 787]], "atoms_Å": "Ge 0.000 0.000 0.000; F -0.828 -3.554 -2.593; C -1.942 -2.824 -2.480; F -2.970 -3.668 -2.384; F -2.089 -2.130 -3.610; C -1.837 -1.877 -1.284; O -0.820 -1.107 -1.384; C -2.777 -1.935 -0.297; C -2.812 -1.005 0.782; C -3.900 -1.141 1.798; O -1.982 -0.087 0.926; H -3.553 -2.680 -0.367; H -3.588 -1.897 2.525; H -4.043 -0.198 2.322; H -4.834 -1.479 1.350; F 1.071 -4.886 1.714; C 0.492 -3.712 1.969; F -0.829 -3.912 2.010; F 0.881 -3.320 3.184; C 0.834 -2.643 0.930; O 0.233 -1.541 1.177; C 1.694 -2.943 -0.084; C 2.152 -1.966 -1.015; C 3.116 -2.395 -2.075; O 1.791 -0.775 -0.994; H 2.083 -3.947 -0.151; H 3.654 -1.533 -2.462; H 2.539 -2.839 -2.892; H 3.809 -3.152 -1.710"}}, {"species": "Ge(tfac)", "name": "(trifluoroacetylacetonato)germanium", "formula": "C5H4F3GeO2", "spin": "doublet", "⟨S²⟩_in_ωB97M-V": 0.776, "spins_tried": ["doublet", "quartet"], "starts_relaxed": {"by the learned potential": 50, "by DFT, until clearly higher": 4}, "in_PBE0-D3(BJ)": {"bonds_to_the_centre": [{"ligand": "tfac", "count": 1, "binds": "by 2 of its 2 possible donor atoms", "distances_Å": {"Ge–O": [1.8, 1.801]}, "sum_of_those_bonds'_orders": 1.73, "ligand's_intrinsic_charge_e": -0.91}], "angles_degrees": {"O–Ge–O": [98]}, "centre's_charge_e": {"intrinsic": 0.9, "Bader": 1.33}, "centre's_intrinsic_spin_population": -0.01, "dipole_moment_D": 3.6, "highest_filled_level_eV": -4.92, "orbital_gap_eV": 2.43, "zero_point_energy_kJ_per_mol": 232.2, "entropy_at_298_K_J_per_mol_K": 438, "strongest_harmonic_infrared_bands_[cm⁻¹,km/mol]": [[1133, 271], [1188, 240], [1230, 404], [1382, 162], [1448, 157]], "atoms_Å": "Ge 0.000 0.000 0.000; F 0.459 -0.974 -4.384; C 0.002 0.258 -4.095; F 0.529 1.100 -4.992; F -1.325 0.220 -4.311; C 0.330 0.662 -2.701; O -0.194 -0.178 -1.780; C 1.088 1.777 -2.389; C 1.412 2.182 -1.116; C 2.225 3.379 -0.798; O 1.000 1.497 -0.014; H 1.454 2.374 -3.212; H 3.119 3.099 -0.232; H 1.658 4.075 -0.172; H 2.533 3.895 -1.706"}}, {"species": "tfac", "name": "the neutral radical of the trifluoroacetylacetonato ligand", "formula": "C5H4F3O2", "smiles": "CC(=O)C=C([O])C(F)(F)F", "spin": "doublet", "⟨S²⟩_in_ωB97M-V": 0.773}], "run_times": ["search over shapes, conformers and spins, with the learned potential OrbMol-v2, 3 runs (14 to 29 atoms): 53 to 347 s each on 4 vCPUs (AMD EPYC).", "PBE0-D3(BJ) relaxations and vibrations, in the DFT code (29 atoms): 1,315 s on 16 vCPUs (AMD EPYC).", "single points in four functionals, with PBE0's charges and bond orders, in the DFT code (29 atoms): 265 s on 16 vCPUs (AMD EPYC).", "PBE0-D3(BJ) relaxations and vibrations, in the DFT code, 2 runs (14 to 15 atoms): 89 to 753 s each on 8 vCPUs (AMD EPYC).", "single points in four functionals, with PBE0's charges and bond orders, in the DFT code, 2 runs (14 to 15 atoms): 87 to 146 s each on 8 vCPUs (AMD EPYC).", "CCSD(T) in a triple-zeta basis, and MP2 in a quadruple-zeta one, in the DFT code, 2 runs (15 to 29 atoms): 56 to 143 s each on one H200.", "CCSD(T) in a triple-zeta basis, and MP2 in a quadruple-zeta one, in the DFT code, in which at least one calculation stopped for want of memory (14 atoms): 217 s on 16 vCPUs (AMD EPYC).", "CCSD(T) in a triple-zeta basis, and MP2 in a quadruple-zeta one, in the DFT code (14 atoms): 1,114 s on 32 vCPUs (AMD EPYC).", "PBE0-D3(BJ) single points of the two unrelaxed fragments, in the DFT code (15 atoms): 41 s on 8 vCPUs (AMD EPYC)."]}